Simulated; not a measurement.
{"formula": "ZrW2O8", "space_group": "P2_13", "property": "band gap under pressure", "method": {"name": "r²SCAN, from cells of slightly less and more volume with the shape and atoms relaxed, at 0 K", "program": "dft", "known_error": "In our tests of r²SCAN on nine mostly stiff crystals without moments, the gap's dE/d ln V was on average 1.0 eV from the measured one and its dE/dP 7 meV per GPa, though a soft crystal's error per GPa can be many times that."}, "notes": ["The slopes leave out spin–orbit coupling, which can change them.", "The remaining notes are on the crystal's structure and ground state.", "In a wide-gap oxide of Ti, V, Nb, Ta, Mo or W, the gap in r²SCAN is typically 0 to 15% below the measured edge of absorption, by our tests."], "caution": "The crystal's structure or ground state is in some doubt; see the notes after the results.", "structure": {"cell": {"a": 9.209}, "sites": [["Zr", "4a", 0.2516, 0.2516, 0.2516], ["W", "4a", 0.5913, 0.5913, 0.5913], ["W", "4a", 0.8497, 0.8497, 0.8497], ["O", "4a", 0.484, 0.484, 0.484], ["O", "4a", 0.7409, 0.7409, 0.7409], ["O", "12b", 0.036, 0.8064, 0.8166], ["O", "12b", 0.0441, 0.3035, 0.188]], "relaxed_in": "r²SCAN", "starting_structure": "a measured one from the Crystallography Open Database"}, "values": {"gap_slope_with_pressure_meV_per_GPa": 17.1, "gap_slope_with_log_volume_eV": -1.71, "least_direct_gap_slope_with_log_volume_eV": -1.81, "hydrostatic_bulk_modulus_GPa": 99.9}, "measured": ["The measured bulk modulus is 104.3 GPa, near 0 K, by resonant ultrasound spectroscopy (quoted by Weck et al., 2017).", "Crystals usually soften as they warm, so a modulus that is measured at room temperature tends to lie below the true one at 0 K.", "Measured: bulk modulus 75.5 GPa (alpha, cubic, single crystal, 300 K, pulse-echo ultrasound).", "Measured: bulk modulus 72.5 GPa (cubic).", "Measured: bulk modulus 74.5 GPa (alpha, cubic, 300 K, resonant ultrasound)."], "ground_state": {"method": "r²SCAN", "program": "dft", "energy_above_hull_meV_per_atom": 47, "band_gap_eV": 4.16, "band_gap_with_spin_orbit_eV": 4.12, "magnetic_order": "none"}, "notes_on_the_results": {"notes": ["With 2% less and more volume (steps of 0.02 in ln V), and the shape and atoms relaxed, the pressure changes by +2.08 and −1.92 GPa, which is a bulk modulus of 99.9 GPa.", "The r²SCAN gap changes by +35 meV when squeezed and by −34 meV when stretched, so dE/d ln V is −1.71 eV and dE/dP is 17.1 meV per GPa.", "The least direct gap changes by +37 meV when squeezed and by −36 meV when stretched, so its dE/d ln V is −1.81 eV and its dE/dP is 18.2 meV per GPa.", "The remaining notes are on the crystal's structure and ground state.", "Another structure of this formula, one built by analogy with a form of ZrMo₂O₈, in space group C2/m, lies 5 meV per atom below the crystal."]}, "run_times": {"this_property": ["r²SCAN relaxation in a fixed cell, 3 runs (44 atoms, 54 k-points): from 50 s (2 steps) to 81 s (7 steps) on 16 vCPUs (AMD EPYC), summing to 3.4 min.", "r²SCAN single point with band energies, 3 runs (44 atoms, 3×3×3 k-mesh, bands at 8 k-points): 21 to 28 s each on 16 vCPUs (AMD EPYC), summing to 71 s.", "Together these used 73 vCPU-minutes."]}}